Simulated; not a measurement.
{"formula": "Fe3Pd3Pt2", "space_group": "Cmmm", "property": "magnetocrystalline anisotropy and orbital moments", "method": {"name": "r²SCAN with spin–orbit coupling, in the projected form, by second variation, summed by tetrahedra", "program": "dft", "known_error": "On 20 ferromagnetic metals in our tests, given their measured structures and orders, it had the measured easy direction for 16 and the anisotropy constant within a factor of two for 10, but another order can reverse its sign. r²SCAN has no unique form for spins that can tilt. On 60 random magnets with small cells, in the DFT code but with smearing, older PAW data and coarser k-meshes, the spin–orbit part in its multicollinear form, which we trust less, differed from the projected form's by a median of 21%, and had the other sign for 6. In the projected form, second variation came within 10% of self-consistent runs for 56 of the 58 of those that had both."}, "notes": ["The anisotropy field is 2K/M, the magnetic hardness is √(K/μ₀M²), and the bound on the energy product is for a coercivity as large as that field.", "With so heavy an element, second variation can be a third off a self-consistent result.", "The anisotropy is for 0 K, and includes the dipolar energy. We haven't tested the orbital moments against measurements.", "An element's sites are numbered as they come in the structure.", "The remaining notes are on the crystal's structure and ground state.", "r²SCAN puts the magnetic metals Cr, Fe and Co too low in energy beside many of their compounds, so one that has been made can seem unstable, most of all where that element is among its competing phases.", "r²SCAN can give a metal moments that are too large, or that the real one lacks, and can choose the wrong order."], "structure": {"cell": {"a": 7.557, "b": 7.881, "c": 3.808}, "sites": [["Fe", "2a", 0, 0, 0], ["Fe", "4j", 0, 0.2534, 0.5], ["Pd", "2b", 0.5, 0, 0], ["Pd", "4h", 0.2373, 0, 0.5], ["Pt", "4e", 0.25, 0.25, 0]], "relaxed_in": "r²SCAN", "starting_structure": "a calculated one from the Open Quantum Materials Database"}, "values": {"anisotropy_constant_MJ_per_m3": 0.84, "anisotropy_energy_meV_per_magnetic_atom": 0.2, "easy_axis": "a", "hard_axis": "c", "direction_is_clear_of_the_k_point_error": true, "anisotropy_field_T": 1.7, "magnetic_hardness_parameter": 0.85, "bound_on_the_energy_product_kJ_per_m3": 292, "spin_magnetisation_T": 1.21, "orbital_moments_μB": {"spins along a": {"Fe1": 0.065, "Fe2": 0.06, "Pd1": 0.029, "Pd2": 0.008, "Pt": 0.122}, "spins along b": {"Fe1": 0.043, "Fe2": 0.066, "Pd1": 0.024, "Pd2": 0.026, "Pt": 0.107}}}, "ground_state": {"method": "r²SCAN", "program": "dft", "energy_above_hull_meV_per_atom": 25, "magnetic_order": "ferromagnetic"}, "notes_on_the_results": {"notes": ["Spin–orbit coupling is added to the collinear state by second variation. In r²SCAN the spin moments within atomic spheres are Fe1 3.29, Fe2 3.44, Pd1 0.36, Pd2 0.38, Pt 0.45 μB. The magnetic atoms are taken to be those of Fe1 and Fe2.", "The easiest direction is a. Spins along b cost 0.199 meV per magnetic atom more, and along c, the hardest, 0.482. The barrier between the first two is K = 0.84 MJ/m³, to within about 0.10 from the k-points and how they are summed.", "In meV per magnetic atom, the energy along b less that along a is made of +0.213 from spin–orbit coupling in second variation with smearing, +0.015 from removing the smearing and −0.029 from the dipolar fields between the atoms (without a sample's shape). Half the change in each element's spin–orbit energy is Fe −0.183, Pd −0.068, Pt +0.418. That splits what two elements cause together equally between them, and would add up to the first part if second order were exact.", "Orbital moments are means over a site's atoms, projected on orthogonalised (Löwdin) atomic orbitals, in second variation, and positive where parallel to the atom's spin.", "The dipolar part is summed over the spin density of the run without spin–orbit coupling. It leaves out each atom's field on itself, taking an atom to be all the points that lie nearest to it. With touching spheres as the atoms, it would be −0.028 meV per magnetic atom, in place of −0.029.", "In its projected form, r²SCAN sees the spin density only along the direction that is being tested, so a tilt of the spins away from that direction has no exchange field.", "The finest k-mesh has 11,664 points. The directions' energies are summed on it by tetrahedra, which have no smearing but converge more slowly with the k-mesh. The density, the spin and orbital moments and the elements' shares have a Gaussian smearing of 0.1 eV. The PAW data and the cutoff, of 627 eV, are the defaults of the DFT code."]}, "run_times": {"this_property": ["r²SCAN single point (8 atoms, 432 k-points, spin-polarised): 17 s on 8 vCPUs (Intel Xeon).", "NumPy and SciPy, dipolar sum over the spin density: 2 s on 8 vCPUs (Intel Xeon).", "r²SCAN single point with force-theorem magnetic anisotropy, continued from the converged state, 2 runs (8 atoms, 432 k-points, spin-polarised): 2.4 min (3,456-point k-mesh for the non-self-consistent bands) and 6.1 min (11,664-point k-mesh for the non-self-consistent bands) on 8 vCPUs (Intel Xeon).", "Together these used 70 vCPU-minutes."]}}